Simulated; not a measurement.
{"formula": "SmMoO4", "space_group": "C2/c", "property": "refractive index and optical absorption", "method": {"name": "r²SCAN+U by independent particles, moved to HSE06's gap, without excitons, local fields, phonons or spin–orbit coupling", "program": "our DFT code", "known_error": "We have no test on magnets or with 4f electrons held in the core, and in our tests on 54 other crystals with direct gaps over 1.2 eV, it missed the refractive index measured below the gap by 3% on average."}, "notes": ["In a magnet one shift for all transitions is crude, and those within an ion's own shell, which colour many such crystals, are missing. The 4f electrons of Sm are held in the core, so every transition from or to them is missing, and the real crystal can absorb light below these onsets.", "The onsets share the error of HSE06's gap. In our one test on a magnet of a 4d or 5d metal HSE06's gap was about 2 eV wider than the measured one, and in 44 magnetic insulators of 3d metals it missed by 0.7 eV on average.", "The remaining notes are on the crystal's structure and ground state.", "Sm is calculated as trivalent, with its 4f electrons held in the core, so their moment and levels are left out. Its PAW file is pslibrary's, regenerated with an added f projector that was set by agreement with VASP.", "Sm's empty 4f level may really lie below the conduction band, and narrow the gap.", "The gap in r²SCAN+U may be too narrow, but a U on Mo or W can also open a gap in a crystal that is really a metal.", "r²SCAN+U can choose the wrong magnetic order, or give one to a crystal that really has none.", "A U can give moments to a compound with one d electron that really has none, as it does the metal SrVO₃, and VO₂, whose ions really pair."], "caution": "Some of these results are doubtful; see the notes after them.", "values": {"refractive_index_at_long_wavelengths": 2.26, "electronic_permittivity": 5.09, "refractive_index_at_589_nm": 2.36, "refractive_index_at_589_nm_by_polarisation": {"nearly perpendicular to the bc plane": 2.3, "at 9° from b": 2.32, "along c": 2.45}, "birefringence_at_long_wavelengths": 0.126, "birefringence_at_589_nm": 0.145, "abbe_number": null, "onset_of_direct_absorption_at_1_per_μm_eV": 2.25, "onset_above_band_gap_eV": 0.88, "onset_of_direct_absorption_at_10_per_μm_eV": 4.08, "direct_absorption_at_589_nm_per_μm": 0.27, "efficiency_of_an_ideal_solar_cell_0.5_μm_thick_by_direct_absorption_percent": 9.3}, "structure": {"cell": {"a": 7.058, "b": 11.204, "c": 5.105, "beta": 130.55}, "sites": [["Sm", "4e", 0, 0.1318, 0.25], ["Mo", "4e", 0, 0.5992, 0.25], ["O", "8f", 0.1423, 0.2952, 0.6426], ["O", "8f", 0.2378, 0.4661, 0.1985]], "relaxed_in": "r²SCAN+U (U = 2.7 eV on Mo)", "starting_structure": "a calculated one from the Alexandria database"}, "ground_state": {"method": "r²SCAN+U", "program": "our DFT code", "energy_above_hull_meV_per_atom": 0, "magnetic_order_without_4f_moments": "antiferromagnetic"}, "notes_on_the_results": {"notes": ["Every transition is moved up by 0.31 eV, which makes the least direct gap 1.38 eV, as in HSE06. That is also its band gap.", "The transition across r²SCAN+U's least direct gap is forbidden or nearly so: its Kane energy 2|p|²/m is under 0.01 eV. No transition at that point up to 3.0 eV higher has a mean Kane energy of 1 eV.", "Direct absorption that is under 1 per μm, but can still matter in a thick piece, begins at the least direct gap of 1.38 eV.", "Some polarisation reaches 1 per μm at 2.21 eV, but from 2.50 to 2.66 eV none does, and only at 3.10 eV do they all. The first polarisation lies at 28° from b and the last at 43° from c, 65° apart. In between, the strongest absorption falls back to 0.33 per μm, at 2.59 eV.", "Up to 8 eV, the mean ε₂, smoothed by 0.1 eV, has a peak of 4.7 at 5.7 eV.", "Light of 589 nm lies above the direct gap, so the index there is the real part of a complex one, which we haven't tested and which can change fast with the wavelength. The mean index rises by 0.0539 from 656 to 486 nm, for an Abbe number of 25.2, which doesn't count, since the crystal absorbs at or near those wavelengths.", "Sunlight (AM1.5G) offers 33.7 mA/cm² above the band gap of 1.38 eV, of which a film 500 nm thick on a mirror, with no reflection at its front, absorbs 9.6. With only the radiative loss of a perfect absorber with that gap, a film's efficiency would be 9.3%.", "A weaker band lies below the main absorption, and the onset at 1 per μm may be either's.", "HSE06 can hold up moments and open a false gap in a compound of a 4d or 5d metal that is really a metal, as many ruthenates and molybdates are.", "The remaining notes are on the crystal's structure and ground state.", "A U works against bonds between atoms of Mo or W, and favours moments in their place. In this crystal, atoms of Mo or W have moments, and their polyhedra share edges or faces. Not all such neighbours really bond. But if these do, their moments, their couplings and the gap may be false, and a form with shorter bonds may be more stable. An oxide may also seem much more stable than it is: of 36 with such moments, the U lowered the energy above the hull in 28, and by over 100 meV per atom in 11."]}, "run_times": {"this_property": ["Our DFT code, HSE06 single point with band energies, 2 runs (24 atoms, 24 k-points, bands at 5 k-points, spin-polarised): 7.1 to 8.3 min each on 16 vCPUs (Intel Xeon).", "Our DFT code, PBEsol+U single point, 2 runs (24 atoms, 12 k-points, spin-polarised): 34 to 35 s each on 4 vCPUs (Intel Xeon).", "Our DFT code, PBEsol+U search for the lowest filling of the orbitals (24 atoms, 12 k-points, spin-polarised, light settings): 77 s on 4 vCPUs (Intel Xeon).", "Our DFT code, r²SCAN+U single point with independent-particle optics (24 atoms, 128 k-points, 64-point k-mesh for the optics, 206 bands, k·p interpolation between the k-points, spin-polarised): 3.9 min on 16 vCPUs (Intel Xeon).", "Our DFT code, r²SCAN+U single point with independent-particle optics (24 atoms, 128 k-points, 1 k-point for the optics, 71 empty bands, spin-polarised): 75 s on 16 vCPUs (Intel Xeon).", "Together these used 5.7 vCPU-hours."]}}